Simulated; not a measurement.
{"formula": "RbVBr5", "space_group": "Imm2", "property": "Bader charges", "method": {"name": "r²SCAN+U+rVV10 (U = 1 eV on V), with Bader's analysis of the density", "program": "our DFT code", "known_error": "In our tests on over 100 crystals, our DFT code's and VASP's mean charges of an element differed by 0.01 e in the median, and by about 0.3 e at most, in perchlorates, where our DFT code's match a calculation with all the electrons."}, "notes": ["Sites are numbered by element in the order of the structure's list, and are given only where an element's atoms differ by 0.05 e or more.", "A Bader charge is not an oxidation state: in a salt it's usually smaller, and in an alloy it also counts how the atoms share the space.", "Our own script averages the atoms' charges, and gives any maximum of the density on a bond between two like atoms of a non-metal or metalloid to those atoms.", "The remaining notes are on the crystal's structure and ground state.", "In our tests on five chlorides and bromides, the gap in r²SCAN with a U was up to 1.5 eV too narrow.", "r²SCAN+U+rVV10 can choose the wrong magnetic order, or give one to a crystal that really has none.", "A U can give moments to a compound with one d electron that really has none, as it does the metal SrVO₃, and VO₂, whose ions really pair."], "caution": "The crystal's structure or ground state is in some doubt; see the notes after the results.", "values": {"mean_charges_e": {"Rb": 0.88, "V": 1.7, "Br": -0.51}, "charges_of_unlike_sites_e": {"Br1": -0.54, "Br2": -0.46, "Br3": -0.56}, "mean_basin_volumes_Å3": {"Rb": 29.8, "V": 10.1, "Br": 40.8}}, "structure": {"cell": {"a": 7.533, "b": 8.568, "c": 8.618}, "sites": [["Rb", "2a", 0, 0, 0], ["V", "2b", 0, 0.5, 0.3048], ["Br", "2b", 0, 0.5, 0.5839], ["Br", "4c", 0.239, 0, 0.6577], ["Br", "4d", 0, 0.2135, 0.3209]], "relaxed_in": "r²SCAN+U+rVV10 (U = 1 eV on V)", "starting_structure": "a calculated one from the Alexandria database"}, "ground_state": {"method": "r²SCAN+U+rVV10", "program": "our DFT code", "energy_above_hull_meV_per_atom": 156, "magnetic_order": "ferromagnetic", "kind_of_order_is_decided_in_this_method": false}, "notes_on_the_results": {"notes": ["The basins leave out 12% of the cell, where the density is under 0.001 electrons per bohr³.", "The remaining notes are on the crystal's structure and ground state.", "The magnetic order is undecided, since the lowest states are too close to rank with confidence. The spins lie 7.1 Å or more apart and hardly couple, so they would be paramagnetic at all but the lowest temperatures.", "The gap depends on the order: in r²SCAN+U+rVV10 and on the same k-points, another state, with opposed spins and no net moment, has a gap that is 0.14 eV wider."]}, "run_times": {"this_property": ["Our DFT code, r²SCAN+U+rVV10 single point with Bader charges (7 atoms, 256 k-points, spin-polarised): 41 s on 16 vCPUs (Intel Xeon)."]}}